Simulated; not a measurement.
{"series": "cyclo[CH(O)CHCHCHCH]* → (Cp)* + O* (Cp is cyclopentadienyl, C5H5) on Rh(111)", "what_changes": "the layer that covers the face", "about": "These values are gathered from the members' own records, and the series may have further members that aren't given here. A pair of members is compared in the methods that have both. The methods disagree on it if two put it in opposite orders, each by more than any stated margin, and it's otherwise too close to tell if one is within that margin. Signs are counted likewise. A percentage is null where the mean size is within the margin. Agreement between methods doesn't show that they're right.", "quantities": [{"quantity": "the top above the reactants, in eV", "methods_and_checks": ["Plane-wave PAW DFT. rev-vdW-DF2 made the structures and vibrations, from starts that learned potentials proposed, and r²SCAN+rVV10, optB88-vdW and RPBE are single points on those structures. optB88-vdW is close kin to rev-vdW-DF2, so their agreement shows little. RPBE has no dispersion, so it binds large fragments too weakly, to the slab and to each other. A star marks what is adsorbed. Energies are electronic, with no zero-point energy unless they say so. PET-MAD ran with D3 dispersion. A covered cell keeps its whole layer, and no barrier to getting through that is counted. Against 15 barriers of small molecules on Ru, Rh, Ir and NiAl, derived from measurements (three are those of functionals that match molecular beams, one of them RPBE), the mean absolute error was 0.41 eV (46% of the mean size) in rev-vdW-DF2, 0.50 (55%) in r²SCAN+rVV10, 0.35 (39%) in optB88-vdW and 0.16 (18%) in RPBE. On average rev-vdW-DF2 put the 7 from the gas 0.56 eV (77%) too low, the 5 splittings on the surface 0.29 eV (31%) too low and the 3 recombinations 0.28 eV (22%) too high. In rev-vdW-DF2, 29 differences between them of over 0.2 eV (0.87 on average) were 58% off, and 86% had the right sign. So rev-vdW-DF2 missed our pass mark (0.2 eV and 25%, with differences under 50% off and 85% right in sign). RPBE met it. Trends between faces are barely tested. No measured case had a halogen, a precursor or a large ligand, or was on Mo or a silicide. That check is of clean faces. Among spectators only two values were checked, water's binding among O on Ru and CO's barrier to burning among O on Rh (with 0.44 of a layer, against the measured 0.5), and the mean absolute error was 0.18 eV (20% of the mean size) in rev-vdW-DF2, 0.33 (37%) in r²SCAN+rVV10, 0.18 (21%) in optB88-vdW and 0.27 (30%) in RPBE. These are too few for a pass."], "members": [{"member": "none", "rev-vdW-DF2": 0.56, "r²SCAN+rVV10": 0.57, "optB88-vdW": 0.56, "RPBE": 0.66}, {"member": "O*, 10 in the cell, or 9.9 a nm²", "note": "Its own record lists doubts. ", "rev-vdW-DF2": 1.23, "r²SCAN+rVV10": 1.33, "optB88-vdW": 1.22, "RPBE": 1.26}], "agreement": {"margin": 0.05, "all methods but RPBE": {"on_each_member's_sign": {"agree": 2, "disagree": 0}, "on_each_pair's_order": {"agree": 1, "disagree": 0}}, "all methods": {"on_each_member's_sign": {"agree": 2, "disagree": 0}, "on_each_pair's_order": {"agree": 1, "disagree": 0}}, "r²SCAN+rVV10 against rev-vdW-DF2": {"on_each_member's_sign": {"agree": 2, "disagree": 0}, "on_each_pair's_order": {"agree": 1, "disagree": 0}, "mean_difference": 0.055, "mean_absolute_difference_as_percent_of_the_mean_size": 6.1, "mean_absolute_difference_in_changes_between_members_as_percent_of_their_mean_size": 13.4}, "optB88-vdW against rev-vdW-DF2": {"on_each_member's_sign": {"agree": 2, "disagree": 0}, "on_each_pair's_order": {"agree": 1, "disagree": 0}, "mean_difference": -0.005, "mean_absolute_difference_as_percent_of_the_mean_size": 0.6, "mean_absolute_difference_in_changes_between_members_as_percent_of_their_mean_size": 1.5}, "RPBE against rev-vdW-DF2": {"on_each_member's_sign": {"agree": 2, "disagree": 0}, "on_each_pair's_order": {"agree": 1, "disagree": 0}, "mean_difference": 0.065, "mean_absolute_difference_as_percent_of_the_mean_size": 7.3, "mean_absolute_difference_in_changes_between_members_as_percent_of_their_mean_size": 10.4}}}]}